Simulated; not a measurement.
{"formula": "Rh5PdSn3", "space_group": "P6_3/mcm", "property": "orbital make-up of the electronic states", "method": {"name": "r²SCAN, with Löwdin's projections of the states", "program": "our DFT code", "known_error": "In our tests on 61 crystals, our DFT code and VASP agreed within 0.05 eV on a centre and 1 point on a share nine times in ten, but another choice of orbitals often changes a share by 10 to 60% of itself, and typically moves a centre by 0.1 eV, or by 0.3 for an early metal's d and 0.7 for a metal's p."}, "notes": ["Our DFT code projects the states on free atoms' orbitals, made orthogonal by Löwdin's method, and our own script averages over energy, so counts and shares are approximate.", "A shell's centre is the mean energy of the middle 80% of its filled states, over all its element's atoms, and its marks are the means around their 10% and 90% points. Its count includes its share of the bonds, so a formally empty shell has one too.", "Energies are from the Fermi level, and states are counted down to −12 eV, or −17 for Sn 5s and Sn 5p. A shell may have gaps between its marks, so its centre is a mean and needn't be a level. Weight in a distant band can pull a mark far out, and the centre too.", "Densities of states are of both spins, and are converged to about 5%, except beside narrow peaks and in dips. Those at the Fermi level are averaged over about 0.1 eV, so beside a steep edge they take in its tail.", "The rest of the states lies in shells that aren't named, such as most elements' outer s, or in no orbital, as between the atoms. Most metals' empty p shells aren't projected on, so their neighbours' counts and shares take in part of that weight.", "These states are calculated without spin–orbit coupling, which would split Sn 5p."], "values": {"filled_shells": {"Rh 4d": {"electrons_per_atom": 8.4, "centre_eV": -2.37, "lower_mark_eV": -4.6, "upper_mark_eV": -0.7}, "Pd 4d": {"electrons_per_atom": 9.4, "centre_eV": -2.66, "lower_mark_eV": -4.6, "upper_mark_eV": -1.0}, "Sn 5s": {"electrons_per_atom": 1.3, "centre_eV": -8.31, "lower_mark_eV": -9.7, "upper_mark_eV": -3.7}, "Sn 5p": {"electrons_per_atom": 2.5, "centre_eV": -4.06, "lower_mark_eV": -6.1, "upper_mark_eV": -1.3}}, "states_at_the_fermi_level_per_eV_per_atom": 0.85, "mean_states_per_eV_per_atom_in_ranges_from_the_fermi_level": {"−1.5 to 0 eV": 1.28, "−0.3 to 0 eV": 0.78, "0 to 0.3 eV": 0.67, "0 to 1.5 eV": 0.44}, "shares_at_the_fermi_level_percent": {"Rh 4d": 78, "Sn 5p": 10, "Pd 4d": 6, "Sn 5s": 1, "the rest": 5}, "states_at_the_fermi_level_per_eV_per_atom_of_its_element": {"Rh 4d": 1.19, "Pd 4d": 0.49, "Sn 5s": 0.031, "Sn 5p": 0.25}}, "structure": {"cell": {"a": 7.743, "c": 5.533}, "sites": [["Rh", "4d", "1/3", "2/3", 0], ["Rh", "6g", 0.3226, 0, 0.25], ["Pd", "2b", 0, 0, 0], ["Sn", "6g", 0.6539, 0, 0.25]], "relaxed_in": "r²SCAN", "starting_structure": "a calculated one from the Alexandria database"}, "ground_state": {"method": "r²SCAN", "program": "our DFT code", "energy_above_hull_meV_per_atom": 37, "magnetic_order": "none", "kind_of_order_is_decided_in_this_method": false}, "notes_on_the_results": {"notes": ["Within 1.5 eV of the Fermi level the density of states, per eV and atom and averaged over about 0.1 eV, is highest (2.26) at −1.00 eV. It stays above half of that from −2.23 to −0.73 eV, which reaches beyond those 1.5 eV. Within 1.5 eV of the Fermi level it is lowest (0.27) at +0.55 eV."]}, "run_times": {"this_property": ["Our DFT code, r²SCAN single point with density of states (18 atoms, 252 k-points, 1,200-point k-mesh for the density of states): 69 s on 16 vCPUs (Intel Xeon)."]}}